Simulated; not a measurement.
{"series": "N adatoms on faces of Co", "what_changes": "the face", "about": "These values are gathered from the members' own records, and the series may have further members that aren't given here. A pair of members is compared in the methods that have both. The methods disagree on it if two put it in opposite orders, each by more than any stated margin, and it's otherwise too close to tell if one is within that margin. Signs are counted likewise. A percentage is null where the mean size is within the margin. Agreement between methods doesn't show that they're right.", "quantities": [{"quantity": "barrier for hopping, in the easiest direction, in eV", "methods_and_checks": ["Plane-wave PAW in the DFT code. Sites and paths were searched on a learned potential that was corrected to each member's first method, and were converged in every semilocal one, while any hybrid's values are single points. A barrier for hopping is the highest saddle on the lowest route that was found from the adatom's lowest site to a copy of it, less that site's energy. On flat faces, mostly of metals, r²SCAN+rVV10's barriers have a median error of 26% against 87 measurements, which misses our mark of 20%."], "members": [{"member": "Co(0001)", "RPBE": 0.441, "r²SCAN+rVV10": 0.265}, {"member": "Co(10-10)", "RPBE": 0.542, "r²SCAN+rVV10": 0.543}, {"member": "fcc Co(100)", "RPBE": 1.241, "r²SCAN+rVV10": 1.456}, {"member": "fcc Co(111)", "note": "Its own record lists a doubt.", "RPBE": 0.437, "r²SCAN+rVV10": 0.329}], "agreement": {"margin": 0.02, "r²SCAN+rVV10 against RPBE": {"on_each_member's_sign": {"agree": 4, "disagree": 0}, "on_each_pair's_order": {"agree": 5, "disagree": 0, "too_close_to_tell": 1}, "mean_difference": -0.017, "mean_absolute_difference_as_percent_of_the_mean_size": 18.8, "mean_absolute_difference_in_changes_between_members_as_percent_of_their_mean_size": 51.0}}}, {"quantity": "adsorption energy, in eV", "methods_and_checks": ["Plane-wave PAW in the DFT code. Sites and paths were searched on a learned potential that was corrected to each member's first method, and were converged in every semilocal one, while any hybrid's values are single points. An adsorption energy is from the clean slab and the free atom, and is negative where the atom binds. Against 26 measured adsorption energies of metal atoms, nearly all on metals, r²SCAN+rVV10's median error is 26% (0.53 eV; always guessing the measured median gives 15%), and it binds too strongly in 21. That misses our mark of 10%."], "members": [{"member": "Co(0001)", "RPBE": -5.116, "r²SCAN+rVV10": -5.027}, {"member": "Co(10-10)", "RPBE": -5.133, "r²SCAN+rVV10": -5.126}, {"member": "fcc Co(100)", "RPBE": -5.6, "r²SCAN+rVV10": -5.61}, {"member": "fcc Co(111)", "note": "Its own record lists a doubt.", "RPBE": -5.118, "r²SCAN+rVV10": -5.205}], "agreement": {"margin": 0.02, "r²SCAN+rVV10 against RPBE": {"on_each_member's_sign": {"agree": 4, "disagree": 0}, "on_each_pair's_order": {"agree": 3, "disagree": 0, "too_close_to_tell": 3}, "mean_difference": -0.00025, "mean_absolute_difference_as_percent_of_the_mean_size": 0.9, "mean_absolute_difference_in_changes_between_members_as_percent_of_their_mean_size": 37.2}}}]}